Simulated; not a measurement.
{"formula": "Ba3Ga2Al3", "space_group": "Cmcm", "property": "plasma frequency and Fermi velocity", "method": {"name": "r²SCAN", "program": "The DFT code and BoltzTraP2 26.3.1", "known_error": "In our tests on 28 metals, its plasma frequencies missed the measured ones by 13% in the median and were mostly too high, most of all in the magnets Fe and FeSn, at 1.7 and 2.6 times the measured."}, "notes": ["BoltzTraP2 interpolated the bands from 220 irreducible k-points. The sums over the Fermi surface are at 300 K, without spin–orbit coupling. The plasma frequency is Drude's, unscreened. All electrons are taken to have one mean free path λ, which isn't calculated. Correlations that make electrons heavier are left out."], "caution": "The crystal's structure or ground state is in some doubt; see the notes after the results.", "structure": {"cell": {"a": 4.453, "b": 13.11, "c": 16.432}, "sites": [["Ba", "4c", 0, 0.1416, 0.25], ["Ba", "8f", 0, 0.442, 0.1003], ["Ga", "8f", 0, 0.2625, 0.6106], ["Al", "4c", 0, 0.8451, 0.25], ["Al", "8f", 0, 0.1799, 0.0362]], "relaxed_in": "r²SCAN", "starting_structure": "a calculated one from the Alexandria database"}, "values": {"plasma_frequency_eV": 2.4, "rms_fermi_velocity_1e5_m_per_s": 3.91, "resistivity_times_mean_free_path_1e-16_ohm_m2": 35.5, "lowest_plasma_frequency_eV": 1.6, "highest_plasma_frequency_eV": 3.22, "resistivity_times_mean_free_path_along_best_axis_1e-16_ohm_m2": 20.8, "resistivity_times_mean_free_path_along_worst_axis_1e-16_ohm_m2": 71.9}, "ground_state": {"method": "r²SCAN", "program": "dft", "energy_above_hull_meV_per_atom": 46, "magnetic_order": "none"}, "notes_on_the_results": {"notes": ["The plasma frequency is 3.22 eV along a, 2.09 along b and 1.60 along c, with a root mean square of 2.40. On their own k-mesh, these sums have 0.43 states per eV and atom at the Fermi level.", "The resistivity times λ is 20.8 × 10⁻¹⁶ Ω m² along a, 44.3 along b and 71.9 along c, with a harmonic mean of 35.5.", "The remaining notes are on the crystal's structure and ground state.", "The crystal lies 46 meV per atom above another structure of this formula, one from the Materials Project in space group P6_3/mmc."]}, "run_times": {"this_property": ["r²SCAN single point with band energies, 5 runs (16 atoms, 108 k-points): from 13 s (bands at 48 k-points) to 32 s (bands at 320 k-points) on 16 vCPUs (AMD EPYC), summing to 2.0 min.", "BoltzTraP2, band interpolation and Boltzmann transport, 3 runs (16 atoms): from 2 s (9 bands, 48 irreducible k-points) to 3 s (10 bands, 220 irreducible k-points) on 4 vCPUs (Intel Xeon), summing to 8 s.", "Together these used 32 vCPU-minutes."]}}